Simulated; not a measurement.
{"material": "amorphous B₆₂Si₂₂Zn₁₆ oxide", "family": "silicate glasses and oxynitrides", "design": {"base": "B", "second": "Zn", "second_percent": 16, "third": "Si", "third_percent": 22, "fourth": null, "fourth_percent": 0, "nitrogen": 0}, "nominal_atomic_percent": {"B": 24.51, "O": 60.47, "Si": 8.7, "Zn": 6.32}, "method": "One cell of this glass, which learned potentials quenched from the melt and DFT then relaxed. One cell's values scatter about the glass's. Springs kept the hot anions from pairing. So fast a quench leaves more disorder than a real glass has, and the composition may really crystallise or unmix. VASP then calculated the cells in r²SCAN+rVV10 at one k-point, without spin. A cell counts as relaxed if no force is over 0.15 eV/Å. A learned potential proposes how the ions follow a strain or a field, and directions in which it slides are pinned. That can leave one cell's modulus a fifth too high. The moduli are Voigt's averages, an upper bound. Neighbours are counted within 1.32 times the cation's usual distance to its three nearest anions, and their means are over the cations. The mean bond length averages each kind of bond's median. The formation energy is from the elements' crystals and molecules, whose runs had their own cutoff and k-meshes, with no correction. The electrons' responses are plain r²SCAN's. The spectrum is of independent electrons on a finer mesh, with the empty bands raised by HSE06's shift. Tauc's line is fitted where α is 30,000 to 200,000 per cm, and no gap is given where it ends well below the cells' lowest transitions. The index is at 633 nm, from ε∞ in a finite field, with that spectrum's dispersion.", "check_against_measurements": {"summary": "Against measurements on dense films and bulk glasses of oxides and oxynitrides, this method's mean error, and its root-mean-square error in a change, were: density 1% low and 5% (45 cases); Young's modulus 18% low and 21% (29 cases); index 1% high and 3% (34 cases); dielectric constant κ 3% low and 37% (76 cases); Tauc gap 13% low and 23% (31 cases, and 1 with no value). Over amorphous materials of all sorts, they were 1% high and 2% for 50 bond lengths, and 1% high and 13% for 53 coordination numbers. No formation energy or thermal conductivity was compared.", "properties": {"density": {"bar": "met", "least_change_taken_as_resolved": "12%"}, "Young's modulus": {"bar": "missed, with an error in a change of 21% (23% among films), against a bar of 11% and 64% for predicting no change", "least_change_taken_as_resolved": "26%"}, "refractive index": {"bar": "missed, with an error in a change of 4.1% among films, against a bar of 3.5% and 19% for predicting no change", "least_change_taken_as_resolved": "7%"}, "dielectric constant κ": {"bar": "missed, with an error in a change of 37% (45% among films), against a bar of 15% and 90% for predicting no change", "least_change_taken_as_resolved": "57%"}, "Tauc gap": {"bar": "missed, with an error in a change of 23%, against a bar of 9% and 39% for predicting no change", "least_change_taken_as_resolved": "26%"}, "mean bond length": {"bar": "missed, with an error in a change of 2.7% among films, against a bar of 2% and 22% for predicting no change", "least_change_taken_as_resolved": "4%"}, "mean coordination number": {"bar": "missed, with an error in a change of 13% (15% among films), against a bar of 10% and 69% for predicting no change", "least_change_taken_as_resolved": "17%"}}}, "atoms_in_the_cell": {"B": 24, "O": 58, "Si": 8, "Zn": 6}, "density_g_per_cm3": 2.563, "youngs_modulus_gpa": 40.591, "mean_coordination": 3.342, "mean_bond_length_angstrom": 1.535, "formation_energy_ev_per_atom": -2.486, "bulk_modulus_gpa": 32.073, "shear_modulus_gpa": 15.744, "failures": [], "structure_from_the_learned_potential": {"cubic_cell_side_angstrom": 10.584, "positions_angstrom": {"B": [[8.141, 7.707, 5.413], [7.824, 6.151, 8.718], [5.477, 9.162, 6.624], [8.71, 10.007, 1.786], [8.514, 10.508, 8.245], [10.342, 10.206, 3.625], [3.287, 8.718, 5.551], [10.045, 8.979, 5.723], [7.163, 0.51, 6.303], [9.549, 3.429, 5.336], [1.101, 2.962, 0.909], [5.396, 6.746, 2.448], [7.291, 2.564, 1.664], [3.138, 6.331, 4.955], [1.187, 2.56, 9.075], [0.66, 2.203, 6.703], [9.733, 0.01, 10.243], [5.318, 2.622, 8.152], [3.582, 1.604, 9.582], [3.101, 6.154, 2.426], [1.766, 1.036, 3.338], [3.767, 2.063, 3.644], [1.472, 10.398, 6.21], [3.058, 1.645, 1.443]], "O": [[2.611, 7.606, 5.103], [4.535, 3.696, 7.814], [0.345, 8.109, 9.288], [0.841, 0.324, 4.052], [9.503, 0.476, 8.978], [9.93, 9.142, 4.352], [5.691, 8.34, 7.689], [7.224, 1.405, 5.272], [0.398, 5.774, 10.413], [6.634, 2.615, 7.734], [3.425, 5.547, 6.032], [0.536, 2.842, 10.243], [9.664, 0.049, 2.534], [8.671, 10.279, 0.456], [4.175, 6.586, 1.667], [7.759, 9.499, 8.746], [8.321, 0.419, 6.995], [2.095, 0.751, 2.071], [5.989, 10.427, 6.549], [9.085, 8.23, 6.307], [0.529, 2.834, 7.905], [1.859, 6.036, 1.963], [0.921, 5.98, 7.757], [4.819, 1.582, 8.898], [2.499, 1.949, 4.092], [7.102, 5.107, 8.086], [8.769, 3.711, 6.434], [6.814, 1.832, 0.671], [5.518, 8.043, 2.881], [3.708, 1.033, 0.237], [9.123, 6.19, 8.642], [8.092, 6.415, 5.236], [8.308, 3.512, 1.513], [3.932, 6.484, 9.138], [6.865, 2.468, 2.989], [2.485, 2.098, 8.997], [0.202, 7.964, 1.299], [7.013, 7.022, 9.416], [5.593, 9.127, 10.267], [6.174, 5.71, 2.635], [3.393, 5.791, 3.73], [0.422, 10.34, 0.035], [6.332, 4.284, 5.649], [7.733, 9.211, 2.278], [4.165, 1.897, 2.38], [7.265, 8.654, 4.847], [2.443, 2.889, 1.07], [9.175, 3.85, 4.054], [4.644, 8.633, 5.668], [0.092, 2.708, 5.542], [5.894, 10.553, 3.549], [2.517, 8.798, 0.206], [0.427, 9.554, 6.465], [4.778, 2.243, 4.61], [2.715, 9.895, 5.887], [1.445, 1.101, 6.626], [9.843, 5.582, 2.208], [0.301, 3.178, 2.017]], "Si": [[6.527, 8.557, 9.076], [9.55, 3.989, 2.434], [7.265, 3.898, 6.9], [6.184, 1.493, 4.039], [6.618, 9.084, 3.437], [0.397, 6.352, 1.345], [0.094, 6.529, 8.984], [0.963, 8.81, 0.066]], "Zn": [[5.663, 0.436, 0.274], [2.708, 6.149, 7.778], [4.02, 7.802, 10.529], [4.442, 3.917, 5.812], [5.238, 5.391, 8.564], [7.149, 5.271, 4.136]]}}, "structure_relaxed_by_dft": {"cubic_cell_side_angstrom": 10.534, "positions_angstrom": {"B": [[8.124, 7.642, 5.467], [7.79, 6.074, 8.655], [5.515, 9.142, 6.598], [8.71, 10.129, 1.938], [8.473, 0.033, 8.303], [10.401, 10.061, 3.749], [3.29, 8.698, 5.63], [9.989, 8.905, 5.876], [7.186, 0.527, 6.281], [9.478, 3.431, 5.256], [1.051, 2.894, 0.889], [5.385, 6.64, 2.429], [7.225, 2.558, 1.483], [3.093, 6.347, 4.955], [1.163, 2.587, 8.992], [0.649, 2.249, 6.625], [9.647, 0.233, 10.322], [5.251, 2.507, 8.034], [3.521, 1.498, 9.48], [3.064, 6.105, 2.407], [1.896, 0.868, 3.376], [3.844, 2.031, 3.571], [1.471, 10.326, 6.339], [3.059, 1.537, 1.408]], "O": [[2.599, 7.635, 5.091], [4.461, 3.591, 7.736], [10.475, 8.202, 9.292], [1.046, 0.091, 4.123], [9.403, 0.677, 9.047], [9.89, 9.053, 4.495], [5.779, 8.323, 7.655], [7.288, 1.359, 5.194], [0.442, 5.859, 10.252], [6.572, 2.538, 7.618], [3.396, 5.572, 6.036], [0.5, 2.873, 10.157], [9.741, 0.061, 2.69], [8.601, 0.082, 0.661], [4.145, 6.564, 1.664], [7.721, 9.589, 8.877], [8.327, 0.422, 7.005], [2.182, 0.593, 2.095], [5.992, 10.423, 6.519], [8.991, 8.18, 6.437], [0.555, 2.935, 7.808], [1.853, 5.935, 1.885], [0.936, 6.329, 7.615], [4.75, 1.454, 8.763], [2.601, 1.842, 4.085], [7.016, 5.039, 8.063], [8.709, 3.671, 6.369], [6.608, 2.063, 0.416], [5.603, 7.926, 2.84], [3.676, 0.934, 0.183], [9.087, 6.012, 8.493], [8.167, 6.357, 5.218], [8.203, 3.557, 1.437], [3.986, 6.443, 9.144], [7.006, 2.12, 2.79], [2.423, 2.031, 8.934], [0.266, 7.963, 1.319], [7.09, 7.007, 9.384], [5.574, 9.065, 10.252], [6.084, 5.547, 2.641], [3.312, 5.785, 3.725], [0.369, 10.372, 0.112], [6.295, 4.304, 5.602], [7.76, 9.263, 2.363], [4.192, 1.866, 2.293], [7.225, 8.563, 4.892], [2.379, 2.752, 1.064], [9.07, 3.863, 3.981], [4.651, 8.601, 5.674], [0.096, 2.735, 5.442], [5.796, 10.415, 3.622], [2.385, 8.685, 10.339], [0.427, 9.481, 6.605], [4.882, 2.278, 4.49], [2.74, 9.828, 6.132], [1.371, 1.111, 6.6], [9.795, 5.556, 2.094], [0.236, 3.107, 1.986]], "Si": [[6.553, 8.524, 9.072], [9.463, 3.978, 2.358], [7.209, 3.864, 6.849], [6.233, 1.41, 3.969], [6.61, 9.008, 3.468], [0.417, 6.343, 1.266], [0.008, 6.631, 8.86], [0.838, 8.823, 10.532]], "Zn": [[5.686, 0.469, 0.142], [2.718, 6.272, 7.812], [3.987, 7.812, 10.513], [4.411, 3.954, 5.748], [5.158, 5.21, 8.592], [7.183, 5.276, 4.103]]}}, "run_times": ["melt and quench on the learned potential PET-MAD-S 1.6 (with VASP's single points, to correct its pressure), 6 runs (96 to 99 atoms): 7,141 to 9,021 s each on 4 vCPUs (AMD EPYC).", "r²SCAN+rVV10 relaxation in VASP, 6 runs (96 to 99 atoms): 700 to 3,146 s each on 16 vCPUs (AMD EPYC, Intel Xeon).", "r²SCAN response to a field in VASP, 4 runs (96 to 99 atoms): 812 to 2,421 s each on 16 vCPUs (AMD EPYC, Intel Xeon).", "r²SCAN+rVV10 force constants in VASP, 4 runs (96 to 99 atoms): 935 to 1,697 s each on 16 vCPUs (AMD EPYC).", "r²SCAN+rVV10 elastic constants in VASP, 6 runs (96 to 99 atoms): 1,336 to 2,747 s each on 16 vCPUs (AMD EPYC, Intel Xeon).", "HSE06 levels in VASP, 4 runs (96 to 99 atoms): 161 to 265 s each on 16 vCPUs (AMD EPYC).", "r²SCAN optical spectrum in VASP, 4 runs (96 to 99 atoms): 390 to 1,225 s each on 16 vCPUs (AMD EPYC, Intel Xeon).", "r²SCAN response to a field in VASP (again, by damped steps, as the Born charges had missed their sum rule), 2 runs (96 to 99 atoms): 724 to 2,325 s each on 16 vCPUs (AMD EPYC, Intel Xeon)."]}